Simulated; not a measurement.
{"formula": "CsUTe6", "space_group": "Pnma", "property": "magnetic ground state among collinear orders", "method": {"name": "r²SCAN+rVV10", "program": "dft", "known_error": "On compounds of Ce, Yb and the actinides in our tests, it told rightly whether a magnet has a net moment or is an antiferromagnet in 29 of 41, and gave moments to 30 of 43 that have no magnetic order. Its competing phases and elements may have used any of our builds. Put on one zero, their energies agreed within 0.13 meV per atom in nine of ten, but about one magnetic run in fifty ended in another state."}, "notes": ["The moments are spins alone, and a site's is that within a sphere whose radius is about 0.4 of its atom's shortest bond.", "A label such as U1 counts that element's sites, in the structure's order.", "The values with spin–orbit coupling rest on a further run, with no atom moved and the spins started along c. All the others leave it out. A small change in an actinide's spin doesn't show that the coupling matters little.", "A partly filled 5f shell has several states in r²SCAN, and a calculation can end in one that is up to 0.1 eV per atom above the lowest, with another gap and another ranking of the magnetic orders. In our tests, r²SCAN's volumes for metals with moments on uranium ran from 4% too small to 7% too large.", "The moments on uranium are the spins alone, without the orbital moment, which opposes the spin and is usually as large or larger. The real moments on uranium, and their order, may be quite different, and in many such metals they vanish."], "caution": "Some of these results are doubtful; see the notes after them.", "values": {"magnetic_order": "ferromagnetic", "kind_of_order_is_decided_in_this_method": false, "net_moment_μB_per_formula_unit": 2.0, "magnetisation_T": 0.079, "site_moments_μB": {"U1": 2.02, "U2": 2.12, "Te1": -0.03, "Te2": -0.05, "Te4": -0.06, "Te7": -0.04, "Te8": -0.04, "Te9": -0.04}, "with_spin_orbit": {"sizes_of_spin_moments_μB": {"U": {"from": 1.87, "to": 2.0}}, "net_spin_moment_μB_per_formula_unit": 1.91}, "without_it_on_the_same_k_points": {"sizes_of_spin_moments_μB": {"U": 2.07}, "net_spin_moment_μB_per_formula_unit": 2.0}, "list_of_orders": [{"order": "spins opposed in none of the U1–U2 pairs at 4.10 Å, none at 8.00 Å and all at 8.99 Å", "energy_meV_per_magnetic_atom": -17.3}, {"order": "parallel spins", "energy_meV_per_magnetic_atom": 0}, {"order": "spins opposed in none of the U1–U2 pairs at 4.10 Å, half at 8.00 Å and half at 8.99 Å", "energy_meV_per_magnetic_atom": 0.6}, {"order": "spins opposed in none of the U1–U2 pairs at 4.10 Å, all at 8.00 Å and none at 8.99 Å", "energy_meV_per_magnetic_atom": 2.0}, {"order": "spins opposed in all of the U1–U2 pairs at 4.10 Å, all at 8.00 Å and none at 8.99 Å", "energy_meV_per_magnetic_atom": 14.6}]}, "structure": {"cell": {"a": 31.063, "b": 8.198, "c": 9.278}, "sites": [["Cs", "4c", 0.0381, 0.25, 0.0863], ["Cs", "4c", 0.2938, 0.25, 0.6063], ["U", "4c", 0.1239, 0.25, 0.6219], ["U", "4c", 0.3753, 0.25, 0.1019], ["Te", "4c", 0.028, 0.25, 0.4973], ["Te", "4c", 0.1519, 0.25, 0.9373], ["Te", "4c", 0.1903, 0.25, 0.3629], ["Te", "4c", 0.2804, 0.25, 0.02], ["Te", "4c", 0.4073, 0.25, 0.4306], ["Te", "4c", 0.4504, 0.25, 0.8458], ["Te", "8d", 0.057, 0.5079, 0.7357], ["Te", "8d", 0.1217, 0.0148, 0.347], ["Te", "8d", 0.1922, 0.5009, 0.7421]], "relaxed_in": "r²SCAN+rVV10", "starting_structure": "a calculated one from the Materials Project"}, "ground_state": {"method": "r²SCAN+rVV10", "program": "dft", "energy_above_hull_meV_per_atom": 0}, "notes_on_the_results": {"notes": ["By their coarse meshes of k-points, the list's energies can be several meV off.", "The magnetic order is undecided, since the lowest states are too close to rank with confidence. One of them has opposed spins and no net moment, and the values are for another.", "This is the lowest state found from 28 collinear starts. The list's distances and energies, per U, are from rougher runs with fewer k-points, on the structure relaxed from parallel spins. With the two compared states relaxed and with the full k-points, the best other state lies 0.5 meV per U higher. The list leaves out further states, from +2.3 up.", "In r²SCAN+rVV10, a gap as narrow as this crystal's is often half the real one, or less."]}}